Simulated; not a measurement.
{"formula": "RbAlAs2O7", "space_group": "P-1", "property": "relaxed structure and formation energy", "method": {"name": "r²SCAN", "program": "dft", "known_error": "On oxides and halides in our tests, it missed measured formation enthalpies by 0.07 eV per atom and volumes by 1% on average. Its competing phases and elements may have used any of our builds. Put on one zero, their energies agreed within 0.13 meV per atom in nine of ten, but about one magnetic run in fifty ended in another state."}, "notes": ["A learned potential took the relaxation's first steps, and DFT finished it. No distortion of lower symmetry was looked for, except any that an order of spins or orbitals brings, so the crystal may be unstable against one.", "The hull is built from a list of measured and predicted phases of these elements, in the same method. Most of those were relaxed by a learned potential and then loosely by DFT, which in a few left the potential's cell as it was.", "A label such as Rb1 counts that element's sites, in the structure's order.", "The formation energy is relative to bcc Rb, fcc Al, black As (not its usual form) and O₂ molecules.", "Our list of phases has no other structure of this formula, so none was compared.", "The gap in r²SCAN is typically 20 to 30% too narrow, by our tests."], "values": {"formation_energy_eV_per_atom": -1.974, "energy_above_hull_meV_per_atom": 0, "cohesive_energy_eV_per_atom": 4.7, "band_gap_eV": 4.2, "gap_is_direct": false, "least_direct_gap_eV": 4.27, "density_g_per_cm3": 4.06, "volume_Å3_per_atom": 13.92, "magnetic_order": "none", "dimensions_of_bonding": 3, "is_polar": false, "nearest_neighbours_Å": {"As–O": 1.66, "Al–O": 1.89, "Rb–O": 2.87}, "neighbours": {"Rb1": "10 O at 2.87 to 3.28 Å", "Rb2": "8 O at 2.87 to 3.20 Å [2 more O at 3.75 Å]", "Al": "6 O at 1.89 to 1.92 Å [AlO₆ octahedron]", "As1 and As2": "4 O at 1.66 to 1.78 Å [AsO₄ tetrahedron, angles 103 to 117°]", "O1": "1 As at 1.67 Å, 1 Al at 1.89 Å (As–O–Al 136°) and 2 Rb at 2.87 and 3.24 Å", "O2, O4, O6 and O7": "1 As at 1.66 to 1.67 Å, 1 Al at 1.89 to 1.92 Å (As–O–Al 129 to 149°) and 1 Rb at 2.87 to 2.96 Å", "O3": "2 As at 1.77 and 1.78 Å (118° apart) and 1 Rb at 3.20 Å", "O5": "1 As at 1.67 Å, 1 Al at 1.90 Å (As–O–Al 131°) and 2 Rb at 3.02 and 3.28 Å"}, "shortest_distances_of_other_pairs_Å": {"Rb–As": 3.51, "Rb–Al": 3.73}, "lowest_mixture_of_other_formulas": [{"formula": "Rb2Al2O(AsO4)2", "space_group": "Pnma", "share_of_atoms": 0.455, "formation_energy_eV_per_atom": -2.256, "structure_is_by_analogy": true}, {"formula": "RbAs3O8", "space_group": "C2/c", "share_of_atoms": 0.364, "formation_energy_eV_per_atom": -1.436, "structure_is_by_analogy": true}, {"formula": "AlAsO4", "space_group": "P3_121", "share_of_atoms": 0.182, "formation_energy_eV_per_atom": -2.175, "structure_is_from": "the Materials Project"}], "energy_above_that_mixture_meV_per_atom": -31}, "measured": ["Measured at an unlisted temperature: a = 6.241 Å, b = 6.340 Å, c = 8.233 Å, α = 96.70°, β = 103.89° and γ = 102.60° (Boughzala et al., Acta Crystallographica C, 1993; COD 2001838). The relaxed volume is 0.8% larger. In the measured cell, the relaxed fractional coordinates put every atom within 0.02 Å of its measured place.", "Measured: density 4.09 g/cm³ (triclinic, calculated from lattice parameters, X-ray diffraction).", "Measured: density 3.9 g/cm³ (triclinic, directly measured, uncertainty 0.3).", "Measured: volume 13.80 Å³/atom (diffraction)."], "structure": {"cell": {"a": 6.264, "b": 6.351, "c": 8.261, "alpha": 96.6, "beta": 103.98, "gamma": 102.7}, "sites": [["Rb", "1a", 0, 0, 0], ["Rb", "1b", 0, 0, 0.5], ["Al", "2i", 0.3762, 0.6859, 0.2288], ["As", "2i", 0.1766, 0.472, 0.8139], ["As", "2i", 0.4919, 0.2427, 0.3364], ["O", "2i", 0.0909, 0.677, 0.2712], ["O", "2i", 0.2258, 0.6457, 0.9922], ["O", "2i", 0.2238, 0.6381, 0.66], ["O", "2i", 0.3272, 0.3791, 0.2231], ["O", "2i", 0.3356, 0.2925, 0.8141], ["O", "2i", 0.4221, 0.9896, 0.2283], ["O", "2i", 0.4705, 0.2538, 0.5333]], "relaxed_in": "r²SCAN", "before_relaxation": {"source": "a measured one from the Crystallography Open Database", "space_group": "P-1", "cell": {"a": 6.241, "b": 6.34, "c": 8.233, "alpha": 96.7, "beta": 103.89, "gamma": 102.6}, "sites": [["Rb", "1a", 0, 0, 0], ["Rb", "1b", 0, 0, 0.5], ["Al", "2i", 0.3757, 0.686, 0.2286], ["As", "2i", 0.1768, 0.4725, 0.8132], ["As", "2i", 0.4909, 0.2428, 0.336], ["O", "2i", 0.0896, 0.6766, 0.2721], ["O", "2i", 0.2243, 0.6456, 0.9915], ["O", "2i", 0.2261, 0.638, 0.6609], ["O", "2i", 0.325, 0.378, 0.2225], ["O", "2i", 0.3335, 0.2923, 0.8127], ["O", "2i", 0.423, 0.989, 0.2295], ["O", "2i", 0.4696, 0.2556, 0.5333]]}}, "notes_on_the_results": {"notes": ["Through its 6 O, Al shares corners with 6 As. Through its 4 O, each As shares corners with 3 Al and 1 As (As–O–As 118°). That count leaves out Rb.", "The relaxed crystal is itself among the listed phases, one from the Materials Project, and the Materials Project or the COD lists a sample in its space group.", "No moments survive from a start with parallel spins.", "The band gap is indirect, from the zone-boundary point k = (0, 0, 0.5) to Γ. The least direct gap lies at Γ. Here k is in the reciprocal axes of the conventional cell."]}, "run_times": {"relaxation_and_ground_state": ["The learned potential PET-MAD, first guess at the structure, which DFT may not use (22 atoms): 15 s on 4 vCPUs (AMD EPYC).", "r²SCAN single point, 2 runs (22 atoms): 10 s (40 k-points, spin-polarised) and 12 s (120 k-points) on 16 vCPUs (AMD EPYC).", "r²SCAN relaxation (22 atoms, 40 k-points, 6 steps): 13 s on 16 vCPUs (AMD EPYC).", "r²SCAN single point with band energies, 2 runs (22 atoms, 40 k-points): 9 s (bands at 30 k-points) and 15 s (bands at 154 k-points) on 16 vCPUs (AMD EPYC).", "Together these used 17 vCPU-minutes."]}}